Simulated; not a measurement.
{"step": "C–H + H in a bond of the channel → bare C + H₂, in a cell of charge +1", "site": "a dangling bond on C, backed by three C (a C on a Si site of the top layer)", "place": "0.9 Å into the 4H-SiC from interface 1, the Si face, (0001), of 4H-SiC under SiO₂", "stack": "SiO₂ on the polar faces of 4H-SiC (model 4)", "series": ["H that takes the H off one passivated site (at H183, a dangling bond on C, backed by three C (a C on a Si site of the top layer)) in a stack of SiO₂ on the polar faces of 4H-SiC (model 4), by that H"], "model": "The clean cell has 280 atoms and is 11.1 × 11.1 Å in the plane. It repeats 15 Å of 4H-SiC and 11 Å of amorphous SiO₂, with no vacuum. In the plane the 4H-SiC has r²SCAN's lattice constant (a = 3.078 Å). The film is one small, fully bonded network of about 2.3 g/cm³, which stands in for the glass. Interface 1 has 11 Si–O bonds to the film, with one C adatom on a hollow between three Si (the H3 site) and one C atom on a Si site of the top plane. Interface 2 has six C–Si and three C–O bonds to the film. The cell is one of 48 networks that were annealed by switching bonds under a model of springs, with eight H atoms on chosen sorts of site. The learned potential PET-MAD relaxed the lowest, and r²SCAN chose among eight for a low energy, a clean gap, a small field in the channel and a usual density. The cell was aged until 47 anneals and pushes with PET-MAD proposed nothing that r²SCAN put 0.01 eV lower. r²SCAN then relaxed its atoms and its period. A real interface has many local structures, and this is only one.", "method": "Plane-wave PAW DFT in our DFT code, with waves that fade out about a cutoff of 510 eV and end at 561, the one k-point (¼, ¼, ¼) and 0.01 eV of Gaussian smearing. A model of springs sketched routes for this step, with its possible partners and the sides from which they meet. A learned potential followed those, and proposed 3 routes. The meta-GGA r²SCAN took a single point at each one's top, and relaxed the ends of each, with all atoms free in a fixed lattice. It ran a climbing-image nudged elastic band of five inner images on 3 of them, and the one with about the lowest top is given, with a preference for the named bonds and for low ends. The screened hybrid HSE06 then relaxed that route's ends and band again. The values in the double range-separated hybrid HISS are single points on HSE06's structures. A charge's periodic images are removed by this study's own solution of Komsa and Pasquarello's model for layered dielectrics. A band edge is the bulk's in the same functional, lined up by the potential in its layer. Every functional's start, top and end were solved with a search for lower electronic states. This is one step at one site of one model, and another mechanism can be lower. The energies have no vibrations, tunnelling or temperature.", "known_errors": "Against 10 measured activation energies of H₂'s reaction with dangling bonds and of the H's loss, with zero-point terms, HSE06 was 0.35 eV off on average (16% of their size). That missed our marks, but beat predicting no change between like cases. The others' mean misses were: HISS 0.36 eV (17%), r²SCAN 0.39 eV (18%). At the Si and Ge of a channel, its barriers counted from H₂ in the gas were on average 0.33 eV too low (21%), and its energies to free an H atom 0.48 eV too high (18%). Some of the measured barriers count from H₂ dissolved in the oxide, which could move that first error by 0.1 eV (6%) either way. Those are all in Si, SiGe, SiC or SiO₂, and no other material's, passivant's or step's energy was checked. This stack's HSE06 barrier for holes from 4H-SiC into amorphous SiO₂, at its (0001) face, is 0.30 eV (11%) under the median of 4 laboratories' measurements, which span 1.1 eV. This stack's HSE06 barrier for electrons from the valence edge of 4H-SiC into amorphous SiO₂, at its (0001) face, is 1.05 eV (18%) under one laboratory's measurement. In 162 cases drawn at random, a wider search from another seed found a top over 0.1 eV lower in r²SCAN for 11, by up to 1.05 eV (65% of its barrier). In 124 cases, VASP's r²SCAN barrier on the same structures differed by 0.01 eV on average (0.9%). A site alone was relaxed once from the clean stack's structure, with no search for lower forms. ", "notes": ["In HSE06 and r²SCAN H282 starts on C155 alone, and not midway in a bond.", "In r²SCAN another route's start, with the reactants placed otherwise, lies 0.06 eV under this one's, so the barrier from there is that much higher."], "conventions": "The reaction energy is the end's less the start's. Each is this route's own local minimum, with the reactants or the products side by side, and their lowest form can lie well under it. Atoms keep their numbers in the clean stack, but for added ones and the site's own H, which follow those, and z runs across the layers. Each near atom is given in one periodic image, so a bond may cross the cell's edge. An IAO charge is an atom's charge in our DFT code's intrinsic atomic orbitals. This thin cell's gap is wider than the bulk's, so it can hold a carrier on atoms that it would leave in a thick layer.", "bonds_in_HSE06": {"broken": ["C155–H282", "C169–H281"], "formed": ["C155–C169", "H281–H282"]}, "barrier_eV": {"HSE06": 1.76, "HISS": 1.88, "r²SCAN": 1.87}, "reverse_barrier_eV": {"HSE06": 0.84, "HISS": 0.78, "r²SCAN": 1.0}, "reaction_energy_eV": {"HSE06": 0.92, "HISS": 1.09, "r²SCAN": 0.87}, "eV over the neutral dangling bond alone, H₂ in the gas and a hole at the valence edge of 4H-SiC": {"start": {"HSE06": -2.22, "HISS": -2.63, "r²SCAN": -1.84}, "top": {"HSE06": -0.46, "HISS": -0.76, "r²SCAN": 0.03}, "end": {"HSE06": -1.31, "HISS": -1.54, "r²SCAN": -0.97}}, "agreement_of_the_functionals": {"spread_of_the_barrier": "0.12 eV, or 7% of HSE06's barrier", "all_give_the_reaction_energy_one_sign": true}, "paths": {"HSE06": {"distance_along_it_angstrom": [0.0, 0.72, 1.5, 2.31, 2.85, 3.52, 4.24], "uncorrected_energy_eV": [0.0, 0.6, 1.75, 1.32, 1.05, 0.98, 0.95], "lengths_angstrom": {"C155–C169": [2.69, 2.2, 1.7, 1.55, 1.53, 1.52, 1.52], "C155–H282": [1.09, 1.16, 1.76, 2.32, 2.66, 2.99, 3.44], "C169–H281": [1.1, 1.1, 1.25, 1.92, 2.28, 2.58, 2.92], "Si173–H282": [2.32, 2.29, 2.68, 3.03, 3.29, 3.64, 4.14], "H281–H282": [1.84, 1.51, 0.92, 0.75, 0.74, 0.74, 0.74]}}, "r²SCAN": {"distance_along_it_angstrom": [0.0, 0.69, 1.51, 2.2, 2.87, 3.48, 4.23], "uncorrected_energy_eV": [0.0, 0.53, 1.86, 1.4, 1.0, 0.94, 0.91], "lengths_angstrom": {"C155–C169": [2.68, 2.26, 1.72, 1.56, 1.53, 1.53, 1.53], "C155–H282": [1.1, 1.16, 1.78, 2.24, 2.69, 2.93, 3.39], "C169–H281": [1.1, 1.1, 1.27, 1.85, 2.3, 2.54, 2.89], "Si173–H282": [2.33, 2.29, 2.69, 2.97, 3.3, 3.53, 4.08], "H281–H282": [1.84, 1.54, 0.92, 0.75, 0.74, 0.74, 0.74]}}}, "hydrogen's_vibrations_in_r²SCAN": {"moving_atoms_with_all_others_held": ["H281", "H282"], "harmonic_modes_per_cm": {"start": [745, 790, 905, 1276, 2778, 2914], "top": ["236i", 601, 894, 997, 1873, 2637], "end": [189, 262, 360, 419, 508, 4424]}, "zero_point_energy_to_add_eV": {"barrier": {"H": -0.149, "D": -0.105}, "reverse_barrier": {"H": 0.052, "D": 0.037}, "reaction_energy": {"H": -0.201, "D": -0.142}}}, "rates": {"about": "Estimates as (kT/h) exp(−barrier/kT), with any zero-point term above, and with no entropy or tunnelling. They are for atoms that already lie as at that end, so the supply of a reactant isn't in them. A barrier under 0.15 eV has none, nor has a path with no top between its ends, or an end that is held or that lies over a dip. The isotope ratio is from the harmonic partition functions of the modes above. An error of 0.1 eV is a factor of 18 at 125 °C, and of 6 at 400 °C.", "forward at 125 °C": {"log10_per_second": {"HSE06": -7.5, "HISS": -9.0, "r²SCAN": -8.9}, "spread_in_decades": 1.5, "rate_over_that_with_D_for_every_moving_H": 3.6}, "forward at 400 °C": {"log10_per_second": {"HSE06": 1.1, "HISS": 0.2, "r²SCAN": 0.3}, "spread_in_decades": 0.9, "rate_over_that_with_D_for_every_moving_H": 2.2}, "reverse at 125 °C": {"log10_per_second": {"HSE06": 1.6, "HISS": 2.4, "r²SCAN": -0.4}, "spread_in_decades": 2.8, "rate_over_that_with_D_for_every_moving_H": 1.3}, "reverse at 400 °C": {"log10_per_second": {"HSE06": 6.5, "HISS": 6.9, "r²SCAN": 5.3}, "spread_in_decades": 1.6, "rate_over_that_with_D_for_every_moving_H": 1.6}}, "electrons_in_HSE06": {"gap of 4H-SiC, eV": 3.13, "start": {"iao_charges": {"H281": 0.21, "H282": 0.18, "C169": 0.01, "C155": -0.99, "Si173": 1.31}, "localised orbitals over the valence edge of 4H-SiC": [{"eV": 1.7, "spin": "both", "filling": 0.0, "largest_shares": {"C169": 0.32, "C152": 0.08, "C153": 0.07, "H282": 0.06}}]}, "top": {"iao_charges": {"H281": 0.29, "H282": 0.34, "C169": -0.04, "C155": -0.8, "Si173": 1.26}}, "end": {"iao_charges": {"H281": 0.01, "H282": -0.01, "C169": 0.25, "C155": -0.75, "Si173": 1.27}, "localised orbitals over the valence edge of 4H-SiC": [{"eV": 1.84, "spin": "both", "filling": 0.0, "largest_shares": {"C169": 0.4}}]}}, "ends_in_HSE06": {"start": [{"atom": "H281", "bonds_angstrom": {"C169": 1.095}}, {"atom": "H282", "bonds_angstrom": {"C155": 1.093}}, {"atom": "C169", "bonds_angstrom": {"H281": 1.095, "C152": 1.466, "C153": 1.472}, "bond_angles_degrees": [113.6, 113.9, 130.8]}, {"atom": "C155", "bonds_angstrom": {"H282": 1.093, "Si173": 1.841, "Si172": 1.859, "Si140": 1.903}, "bond_angles_degrees": [101.3, 102.8, 109.8, 111.5, 114.2, 116.2]}, {"atom": "Si173", "bonds_angstrom": {"O233": 1.635, "C155": 1.841, "C158": 1.863, "C161": 1.867}, "bond_angles_degrees": [101.7, 105.3, 108.7, 112.2, 112.9, 116.1]}], "end": [{"atom": "H281", "bonds_angstrom": {"H282": 0.743}}, {"atom": "H282", "bonds_angstrom": {"H281": 0.743}}, {"atom": "C169", "bonds_angstrom": {"C153": 1.52, "C152": 1.523, "C155": 1.523}, "bond_angles_degrees": [118.9, 119.4, 119.6]}, {"atom": "C155", "bonds_angstrom": {"C169": 1.523, "Si173": 1.955, "Si172": 1.984, "Si140": 2.009}, "bond_angles_degrees": [100.8, 101.0, 103.7, 104.6, 121.0, 122.3]}, {"atom": "Si173", "bonds_angstrom": {"O233": 1.631, "C158": 1.842, "C161": 1.916, "C155": 1.955}, "bond_angles_degrees": [103.5, 106.7, 109.1, 110.4, 112.3, 114.4]}]}, "near_atoms_in_HSE06_angstrom": {"start": {"H282": [0.44, 0.09, -0.96], "H281": [-0.96, -0.31, 0.16], "C169": [-1.15, -0.39, -0.91], "C155": [1.38, 0.34, -1.46], "C153": [-1.78, 0.81, -1.48], "C152": [-1.02, -1.75, -1.45], "O233": [1.4, 2.15, 0.72], "Si173": [1.63, 2.08, -0.9], "Si172": [2.55, -0.92, -0.76], "O234": [2.68, -0.87, 0.86], "O280": [1.22, 0.08, 2.76], "O241": [-1.48, 2.55, 0.73], "Si170": [-1.38, 2.65, -0.88], "O246": [0.33, -3.16, 0.85], "O225": [-3.51, 0.21, 0.81], "O249": [-1.1, 1.31, 3.13], "Si140": [1.21, 0.29, -3.35], "C158": [0.29, 3.22, -1.52], "Si167": [-3.59, 0.48, -0.81], "Si166": [-2.76, -2.43, -0.92], "O264": [-2.86, -2.36, 0.72], "Si190": [0.18, 0.63, 3.87], "Si138": [-1.82, 0.98, -3.4], "Si137": [-0.98, -1.9, -3.38], "Si208": [1.31, 3.44, 1.72], "C124": [-0.51, -0.2, -3.99], "C161": [3.32, 2.56, -1.51], "C160": [4.23, -0.42, -1.38], "C151": [-3.99, -1.2, -1.53], "C127": [2.48, -0.94, -3.96], "Si176": [0.76, 4.92, -0.85]}, "top, those over 0.1 Å from the start": {"H282": [0.0, 0.0, 0.0], "H281": [-0.87, -0.27, 0.13], "C169": [-0.58, -0.22, -1.09], "C155": [1.02, 0.23, -1.42], "C153": [-1.68, 0.88, -1.47], "C152": [-0.91, -1.75, -1.43], "O233": [1.31, 2.09, 0.73], "Si173": [1.52, 2.02, -0.9], "Si172": [2.45, -0.95, -0.77], "O225": [-3.38, 0.21, 0.81], "Si167": [-3.47, 0.49, -0.83], "Si166": [-2.67, -2.38, -0.92]}, "end, those over 0.1 Å from the start": {"H282": [-0.88, -0.44, 1.46], "H281": [-0.77, -1.18, 1.46], "C169": [-0.54, -0.22, -1.29], "C155": [0.92, 0.2, -1.4], "C153": [-1.63, 0.83, -1.45], "C152": [-0.91, -1.69, -1.41], "Si173": [1.49, 2.01, -0.9], "Si172": [2.41, -0.95, -0.77], "O234": [2.58, -0.84, 0.85], "O280": [1.27, 0.16, 2.84], "Si167": [-3.47, 0.47, -0.83], "Si166": [-2.68, -2.36, -0.93], "C161": [3.25, 2.48, -1.49]}}, "other_routes_in_r²SCAN": ["Its top lies 0.01 eV over the given one's.", "Its top lies 0.01 eV over the given one's."], "run_times": ["r²SCAN relaxation in our DFT code (280 atoms): 35 s on 16 vCPUs (AMD EPYC).", "r²SCAN single point with a search for lower states in our DFT code, 5 runs (279 to 281 atoms): 120 to 376 s each on 16 vCPUs (AMD EPYC, Intel Xeon).", "sketches of the reaction's routes from a model of springs: 3 s on 2 vCPUs (AMD EPYC).", "searches for saddles and their ends with a learned potential, and not DFT (281 atoms): 36 s on one shared H100.", "r²SCAN single point in our DFT code, 3 runs (281 atoms): 32 to 46 s each on 16 vCPUs (AMD EPYC, Intel Xeon).", "r²SCAN relaxation of a reaction's end in our DFT code, 7 runs (279 to 281 atoms): 46 to 275 s each on 16 vCPUs (AMD EPYC, Intel Xeon).", "r²SCAN elastic band in our DFT code, 3 runs (281 atoms): 623 to 1,778 s each on 16 vCPUs (AMD EPYC, Intel Xeon).", "HSE06 relaxation in our DFT code (280 atoms): 266 s on 16 vCPUs (AMD EPYC).", "HSE06 single point with a search for lower states in our DFT code, 2 runs (279 to 280 atoms): 27 to 32 s each on one H200.", "HSE06 relaxation of a reaction's end in our DFT code, 2 runs (281 atoms): 302 to 329 s each on 16 vCPUs (AMD EPYC 9755, Intel Xeon).", "HSE06 elastic band in our DFT code (281 atoms): 4,901 s on 32 vCPUs (AMD EPYC 9755).", "HSE06 single point with a search for lower states in our DFT code, 3 runs (281 atoms): 32 to 36 s each on one H100.", "HSE06 relaxation of a reaction's end in our DFT code (279 atoms): 21 s on one H200.", "HISS single point with a search for lower states in our DFT code (281 atoms): 957 s on 32 vCPUs (AMD EPYC 9755).", "HISS single point with a search for lower states in our DFT code, 2 runs (279 to 280 atoms): 42 to 51 s each on one H200.", "HISS single point with a search for lower states in our DFT code, 2 runs (281 atoms): 44 s each on one H100.", "r²SCAN displacements of hydrogen in our DFT code, 3 runs (281 atoms): 396 to 573 s each on 16 vCPUs (AMD EPYC 9755, Intel Xeon, Intel Xeon 6975P-C)."]}